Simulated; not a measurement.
{"formula": "BaCaFeF7", "space_group": "P2/c", "property": "altermagnetism and spin splitting", "method": {"name": "r²SCAN+U (U = 2.5 eV on Fe)", "program": "dft", "known_error": "Its classing of a given order agreed with a second analysis for all 137 antiferromagnets in our tests, so it is as sure as the calculated order and structure."}, "notes": ["In the calculated order, spins are opposed in all of the Fe–Fe pairs at 5.05 Å and in none at 5.43 Å. The real crystal's pattern can be another.", "The remaining notes are on the crystal's structure and ground state.", "In our tests on five chlorides and bromides, the gap in r²SCAN with a U was up to 1.5 eV too narrow. We have tested no fluoride, whose gap may be several eV too narrow.", "r²SCAN+U can choose the wrong magnetic order, or give one to a crystal that really has none."], "structure": {"cell": {"a": 5.428, "b": 5.435, "c": 19.715, "beta": 103.71}, "sites": [["Ba", "4g", 0.1785, 0.2398, 0.4309], ["Ca", "2e", 0, 0.6798, 0.25], ["Ca", "2f", 0.5, 0.2099, 0.25], ["Fe", "4g", 0.3244, 0.2265, 0.6193], ["F", "4g", 0.0035, 0.2846, 0.9439], ["F", "4g", 0.1496, 0.0207, 0.6777], ["F", "4g", 0.24, 0.3795, 0.3102], ["F", "4g", 0.2474, 0.4971, 0.6756], ["F", "4g", 0.3412, 0.0631, 0.0632], ["F", "4g", 0.3696, 0.1218, 0.8146], ["F", "4g", 0.4778, 0.4061, 0.5596]], "relaxed_in": "r²SCAN+U (U = 2.5 eV on Fe)", "starting_structure": "a guess, made by putting other elements into another crystal's structure, and relaxing or resizing it with learned potentials"}, "values": {"is_altermagnet": false, "largest_spin_moment_within_a_sphere_μB": 4.02, "best_other_order_less_best_altermagnet_meV_per_magnetic_atom": -1.2}, "ground_state": {"method": "r²SCAN+U", "program": "dft", "energy_above_hull_meV_per_atom": 3, "magnetic_order": "antiferromagnetic"}, "notes_on_the_results": {"notes": ["It isn't an altermagnet, since an inversion takes one spin's atoms to the other's, which makes the two spins' bands the same at every k-point. Of the orders that were searched, the best altermagnet lies 1.2 meV per Fe higher. That compares the best order of each sort on the structure and k-points of the search's rougher runs, and so leaves out what each gains by relaxing."]}}